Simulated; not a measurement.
{"step": "cyclo[C(CH2CH3)CH2CHCHCHCH]* → PhEt* + H*", "abbreviations": {"PhEt": "ethylbenzene, C8H10"}, "face": "Ru(10-15)", "about": "Part of a network of reactions for the thermal atomic layer deposition of Ru on itself. The slab was cut from the crystal at rev-vdW-DF2's lattice (a = 2.711, c = 4.276 Å), and is 7.2 Å thick, with its lowest 50% of atoms held. It has narrow (0001) terraces, between steps of both close-packed sorts. In rev-vdW-DF2's tests of this slab with Cl, CO and an adatom, a finer k-mesh than the energies' moved an energy of adsorption by up to 0.01 eV (0.6%), a wider cell (where the site was the same) by 0.01 eV (0.6%), and more held layers by 0.13 eV (7.0%), where the percentages are of those energies' mean size.", "method": "Plane-wave PAW DFT in our DFT code. rev-vdW-DF2 made the structures and vibrations, from starts that learned potentials proposed, and r²SCAN+rVV10, optB88-vdW and RPBE are single points on those structures. optB88-vdW is close kin to rev-vdW-DF2, so their agreement shows little, and RPBE has no dispersion, so it binds large fragments too weakly. A star marks what is adsorbed. Each fragment is alone in its cell on a clean face, where a film that grows is crowded and rough. Energies are electronic, with no zero-point energy unless they say so. The slab is Ru80, with its lowest 40 atoms held, in a cell of 1.35 nm² by 25 Å, with a dipole correction. Its k-mesh is 2×2 shifted for structures and 3×3 for energies, which are extrapolated from a Gaussian smearing of 0.2 eV. Each energy had a search for lower electronic states. rev-vdW-DF2's also tested for a magnet, and the other methods have spin only where it found one. Wavenumbers are with the slab held still, so by the reduced mass the stretch of a bond to one of its atoms is too low, by up to about half where that atom is much the lighter. Reactants and products are each at their lowest found, and apart, from runs that aren't among those timed here. Atoms count as bonded within 1.22 times the sum of their covalent radii plus 0.1 Å, and hollows of different stacking aren't told apart.", "search": "The learned potential PET-MAD began 18 scans and 40 guesses with the bonds half made, and refined the lowest, which it also tried at 24 other places. Another learned potential climbed from 32 copies of the lowest tops. DFT tried 4 of the lowest paths, and a lower one may exist. Moves between sites and conformers are taken to be faster than the step. One calculator jumped between all these structures, which is the likely cause of any warning on its trajectory's energy.", "known_errors": ["Against 15 barriers of small molecules on Ru, Rh, Ir and NiAl, derived from measurements (three are those of functionals that match molecular beams, one of them RPBE), the mean absolute error was 0.41 eV (46% of the mean size) in rev-vdW-DF2, 0.50 (55%) in r²SCAN+rVV10, 0.35 (39%) in optB88-vdW and 0.16 (18%) in RPBE. On average rev-vdW-DF2 put the 7 from the gas 0.56 eV (77%) too low, the 5 splittings on the surface 0.29 eV (31%) too low and the 3 recombinations 0.28 eV (22%) too high. In rev-vdW-DF2, 29 differences between them of over 0.2 eV (0.87 on average) were 58% off, and 86% had the right sign. So rev-vdW-DF2 missed our pass mark (0.2 eV and 25%, with differences under 50% off and 85% right in sign). RPBE met it. Trends between faces are barely tested. No measured case had a halogen, a precursor or a large ligand, or was on Mo or a silicide.", "A random 162 steps were searched again on PET-MAD alone, about three times as hard and from another seed. In rev-vdW-DF2 its top was over 0.1 eV lower (about 14% of a typical barrier) in 24, and that much higher in 11. Only 10 of the lower ones were converged saddles that lead to the products, and those were at most 0.5 eV lower.", "As a test of the program alone, VASP made r²SCAN+rVV10 single points on the same structures for 1099 steps of smaller fragments without spin. Its barriers differed from our DFT code's by a mean 0.004 eV (0.6% of their mean size), and by at most 0.03."], "outcome": "The top is a saddle that was converged on DFT's forces, with a negative curvature along its mode. DFT relaxations from its two sides gave the structures before and after it. Those could stop at 0.05 eV/Å, so either may be a shelf and no true minimum.", "top_above_the_reactants_eV": {"rev-vdW-DF2": 0.47, "r²SCAN+rVV10": 0.52, "optB88-vdW": 0.51, "RPBE": 0.44, "range": "0.08 eV, 16% of their mean size (0.05 eV without RPBE)"}, "reaction_energy_eV": {"rev-vdW-DF2": -0.52, "r²SCAN+rVV10": -0.59, "optB88-vdW": -0.48, "RPBE": -0.41, "range": "0.18 eV, 36% of their mean size (0.11 eV without RPBE)", "signs": "agree"}, "rates": {"about": "By transition-state theory, at kT/h over the highest in free energy of the top and the two sides, with no tunnelling, diffusion or count of equivalent paths. Where two fragments meet, a constant is per site, and is to be multiplied by both coverages. The adsorbate's atoms vibrate harmonically on a rigid slab, with imaginary modes and those under 50 cm⁻¹ raised to that, which understates the entropy of what is loosely bound.", "°C": [200, 300, 400], "forward": {"rev-vdW-DF2_zero_point_change_to_the_top_eV": -0.11, "rev-vdW-DF2_prefactor_over_the_top_at_300_°C_per_s": "1.0e+13", "log10_rate_constant_per_s": {"rev-vdW-DF2": [9.1, 9.8, 10.4], "r²SCAN+rVV10": [8.6, 9.4, 10.0], "optB88-vdW": [8.7, 9.5, 10.0], "RPBE": [9.4, 10.1, 10.6], "range": [0.8, 0.7, 0.6], "range_without_RPBE": [0.5, 0.4, 0.4]}}, "backward": {"rev-vdW-DF2_zero_point_change_to_the_top_eV": 0.03, "rev-vdW-DF2_prefactor_over_the_top_at_300_°C_per_s": "2.7e+12", "log10_rate_constant_per_s": {"rev-vdW-DF2": [1.5, 3.4, 4.7], "r²SCAN+rVV10": [0.2, 2.4, 3.8], "optB88-vdW": [1.5, 3.4, 4.8], "RPBE": [3.0, 4.6, 5.8], "range": [2.8, 2.2, 2.0], "range_without_RPBE": [1.3, 1.0, 1.0]}}}, "in_rev-vdW-DF2": {"apart": {"cyclo[C(CH2CH3)CH2CHCHCHCH]*": "H to 1 Ru; C to 1 Ru (×5)", "PhEt*": "C to 1 Ru (×4)", "H*": "H to 2 Ru"}, "along_the_path": {"before": {"eV_against_the_top_on_the_structures_mesh": -0.41, "parting_C17–H19_Å": 1.11, "bonded": "H to 1 Ru; C to 1 Ru (×5)"}, "top": {"eV_against_the_top_on_the_structures_mesh": 0.0, "parting_C17–H19_Å": 1.25, "bonded": "C to 1 Ru (×6); H to 1 Ru"}, "after": {"eV_against_the_top_on_the_structures_mesh": -0.69, "parting_C17–H19_Å": 3.04, "bonded": "C to 1 Ru (×6); H to 2 Ru"}}, "at_the_top": {"bonds_to_the_slab_Å": {"C8–Ru(s)": [2.15], "C9–Ru(s)": [2.29], "C11–Ru(s)": [2.29], "C13–Ru(s)": [2.15], "C15–Ru(s)": [2.25], "C17–Ru(s)": [2.44], "H19–Ru(s)": [1.99]}, "own_bonds_Å": {"C1–C5": 1.52, "C5–C8": 1.51, "C8–C9": 1.42, "C9–C11": 1.47, "C11–C13": 1.43, "C13–C15": 1.43, "C8–C17": 1.49, "C15–C17": 1.5, "C17–H19": 1.25}, "bader_charge_e": -0.25, "bader_charges_e": {"C1": 0.02, "C5": 0.06, "C8": -0.1, "C9": -0.1, "C11": -0.1, "C13": -0.1, "C15": -0.11, "C17": -0.05}, "work_function_eV": {"clean": 4.87, "with_it": 4.07}, "d_band_centre_of_the_bonded_atoms_when_clean_eV": -1.32, "largest_move_of_a_slab_atom_Å": 0.14, "wavenumbers_cm-1": "121i 42 75 92 109 153 225 244 276 314 340 389 470 520 537 557 689 746 759 789 811 843 859 897 931 933 962 989 1035 1051 1091 1103 1125 1231 1242 1271 1287 1308 1341 1359 1391 1395 1401 1415 1437 1443 1477 2791 2879 2924 2935 2971 3019 3057 3073 3077 3085", "structure_Å": "C1 0.00 0.00 3.00; H2 -0.35 0.85 3.60; H3 0.28 0.39 2.00; H4 0.93 -0.38 3.45; C5 -1.08 -1.07 2.91; H6 -1.33 -1.42 3.94; H7 -2.01 -0.63 2.51; C8 -0.74 -2.30 2.10; C9 0.56 -2.85 1.96; H10 1.43 -2.23 2.22; C11 0.77 -4.30 1.91; H12 1.78 -4.67 2.11; C13 -0.34 -5.17 2.07; H14 -0.23 -6.19 2.44; C15 -1.60 -4.66 1.64; H16 -2.48 -5.31 1.66; C17 -1.86 -3.18 1.68; H18 -2.82 -2.91 2.15; H19 -2.22 -2.83 0.53; Ru(s) -0.41 -2.21 -0.02; Ru(s) -0.16 -4.95 -0.07"}}, "run_times": ["a search for a fragment's poses with the learned potential PET-MAD (99 atoms): 879 s on 16 vCPUs (AMD EPYC).", "a search for a step's saddles with the learned potential PET-MAD (99 atoms): 1,658 s on 16 vCPUs (Intel Xeon).", "rev-vdW-DF2 search for a saddle and its ends in our DFT code, with the learned potential PET-MAD choosing the steps, 2 runs (99 atoms): 1,527 to 2,189 s each on 16 vCPUs (AMD EPYC, Intel Xeon).", "rev-vdW-DF2 relaxation of a slab in our DFT code (80 atoms): 45 s on 16 vCPUs (AMD EPYC).", "rev-vdW-DF2 single point on a slab in our DFT code, with a search for lower electronic states, 3 runs (80 to 99 atoms): 31 to 429 s each on 16 vCPUs (AMD EPYC).", "r²SCAN+rVV10 single point on a slab in our DFT code, with a search for lower electronic states, 2 runs (80 to 99 atoms): 170 to 793 s each on 16 vCPUs (AMD EPYC, Intel Xeon).", "optB88-vdW single point on a slab in our DFT code, with a search for lower electronic states, 2 runs (80 to 99 atoms): 45 to 88 s each on 16 vCPUs (AMD EPYC).", "RPBE single point on a slab in our DFT code, with a search for lower electronic states, 2 runs (80 to 99 atoms): 39 to 111 s each on 16 vCPUs (AMD EPYC).", "searches for saddles and their ends with a learned potential, and not DFT (99 atoms): 31 s on one shared H100.", "rev-vdW-DF2 force constants of an adsorbate by finite differences in our DFT code, 4 runs (99 atoms): 722 to 2,923 s each on 16 vCPUs (AMD EPYC, Intel Xeon)."]}